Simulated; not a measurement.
{"formula": "YPdF6", "space_group": "P-1", "property": "electric field gradients and quadrupole couplings", "method": {"name": "r²SCAN", "program": "dft", "known_error": "In our tests on 74 crystals, none a known magnet or with a U, 83 quadrupole couplings lay typically 10% from the measured ones, but small ones can be far off, and in four salts with nearly degenerate d orbitals Fe's Mössbauer splittings were mostly 1.6 to 3 times too large."}, "notes": ["The gradients are for atoms at rest. Vzz is the tensor's principal value of largest size. A site's number counts its element's sites in the structure's order.", "The gradients are those of the magnetic state, whose order, uneven filling of the orbitals or slight distortion can give a site a gradient or an asymmetry that the structure's symmetry forbids. Where it makes a site's atoms differ, the largest is given.", "The remaining notes are on the crystal's structure and ground state.", "r²SCAN can choose the wrong magnetic order, or give one to a crystal that really has none."], "caution": "The crystal's structure or ground state is in some doubt; see the notes after the results.", "values": {"sites": {"Y": {"Vzz_1e21_V_per_m2": -8.2, "asymmetry": 0.09}, "Pd": {"Vzz_1e21_V_per_m2": null}, "F1": {"Vzz_1e21_V_per_m2": 16.9, "asymmetry": 0.12, "Vzz_axis": "towards a neighbouring Pd"}, "F2": {"Vzz_1e21_V_per_m2": 16.8, "asymmetry": 0.08, "Vzz_axis": "towards a neighbouring Pd"}, "F3": {"Vzz_1e21_V_per_m2": 9.25, "asymmetry": 0.13, "Vzz_axis": "towards a neighbouring Pd"}}}, "structure": {"cell": {"a": 5.112, "b": 5.278, "c": 5.704, "alpha": 90.11, "beta": 115.66, "gamma": 117.79}, "sites": [["Y", "1a", 0, 0, 0], ["Pd", "1g", 0, 0.5, 0.5], ["F", "2i", 0.141, 0.4034, 0.2605], ["F", "2i", 0.1497, 0.2711, 0.7364], ["F", "2i", 0.4885, 0.8925, 0.7518]], "relaxed_in": "r²SCAN", "starting_structure": "a calculated one from the Alexandria database"}, "ground_state": {"method": "r²SCAN", "program": "dft", "energy_above_hull_meV_per_atom": 108, "magnetic_order": "antiferromagnetic"}, "notes_on_the_results": {"notes": ["In 10²¹ V/m², Vzz comes out as −19.4 (asymmetry 0.01) at Pd. That isn't given as a value, since it's what is left of large parts that cancel, on which our codes have disagreed.", "By Löwdin's projections, F1's p orbital along the axis of Vzz holds 1.70 electrons, and the two across it 1.94 each on average; F2's p orbital along the axis of Vzz holds 1.70 electrons, and the two across it 1.94 each on average; F3's p orbital along the axis of Vzz holds 1.79 electrons, and the two across it 1.92 each on average. These counts move charge from anions to cations, so they compare only between sites with like neighbours, and to about 0.03 electron. In our tests such counts followed large changes of a gradient, but not always those of about 10%.", "The remaining notes are on the crystal's structure and ground state.", "The crystal's relaxation began in space group R-3 with 8 atoms in the primitive cell, and didn't keep that symmetry.", "Without a U, the gap in r²SCAN of a compound with moments on an open d shell can be several times too narrow."]}, "run_times": {"this_property": ["r²SCAN single point with electric field gradients (16 atoms, 168 k-points, spin-polarised): 38 s on 16 vCPUs (AMD EPYC).", "r²SCAN single point (16 atoms, 168 k-points, spin-polarised): 48 s on 16 vCPUs (AMD EPYC).", "Together these used 23 vCPU-minutes."]}}